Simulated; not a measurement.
{"formula": "YFe2AsN", "space_group": "Cmcm", "property": "electric field gradients and quadrupole couplings", "method": {"name": "r²SCAN", "program": "dft", "known_error": "In our tests on 74 crystals, none a known magnet or with a U, 83 quadrupole couplings lay typically 10% from the measured ones, but small ones can be far off, and in four salts with nearly degenerate d orbitals Fe's Mössbauer splittings were mostly 1.6 to 3 times too large."}, "notes": ["The gradients are for atoms at rest. Vzz is the tensor's principal value of largest size. A coupling is the size of eQVzz/h, for the isotope's tabulated quadrupole moment Q (Stone, IAEA, INDC(NDS)-0833, 2021).", "The gradients are those of the magnetic state, whose order, uneven filling of the orbitals or slight distortion can give a site a gradient or an asymmetry that the structure's symmetry forbids. Where it makes a site's atoms differ, the largest is given. An NQR line leaves out the hyperfine field of that order, which would split it.", "The remaining notes are on the crystal's structure and ground state.", "r²SCAN can give a metal moments that are too large, or that the real one lacks, and can choose the wrong order."], "caution": "Some of these results are doubtful; see the notes after them.", "values": {"sites": {"Y": {"Vzz_1e21_V_per_m2": 5.2, "asymmetry": 0.29}, "Fe": {"Vzz_1e21_V_per_m2": -1.21, "asymmetry": 0.38}, "As": {"Vzz_1e21_V_per_m2": 0.14, "asymmetry": 0.15, "Vzz_axis": "along b", "isotope": "75As", "quadrupole_coupling_size_MHz": 1.07, "highest_NQR_line_MHz": 0.536}, "N": {"Vzz_1e21_V_per_m2": 0.78, "asymmetry": 0.59, "isotope": "14N", "quadrupole_coupling_size_MHz": 0.385, "highest_NQR_line_MHz": 0.346}}}, "structure": {"cell": {"a": 3.539, "b": 11.036, "c": 7.206}, "sites": [["Y", "4c", 0, 0.4657, 0.25], ["Fe", "8f", 0, 0.168, 0.044], ["As", "4c", 0, 0.7349, 0.25], ["N", "4a", 0, 0, 0]], "relaxed_in": "r²SCAN", "starting_structure": "a calculated one, made by putting other elements into a structure from the Materials Project or the Crystallography Open Database and relaxing it with the learned potential PET-OMat"}, "ground_state": {"method": "r²SCAN", "program": "dft", "energy_above_hull_meV_per_atom": 27, "magnetic_order": "antiferromagnetic"}, "notes_on_the_results": {"notes": ["By Löwdin's projections, As's p orbital along the axis of Vzz holds 1.34 electrons, and the two across it 1.35 each on average. These counts move charge from anions to cations, so they compare only between sites with like neighbours, and to about 0.03 electron. In our tests an imbalance of under 0.2 electron followed the gradient poorly.", "At Y, Fe and N, a coarser mesh of k-points may change the gradient by up to a quarter, or by 0.04 × 10²¹ V/m² where it is small."]}, "run_times": {"this_property": ["r²SCAN single point with electric field gradients, 2 runs (20 atoms, spin-polarised): 70 s (300 k-points) and 1.8 min (720 k-points) on 16 vCPUs (AMD EPYC).", "r²SCAN single point (20 atoms, 300 k-points, spin-polarised): 71 s on 16 vCPUs (AMD EPYC).", "Together these used 67 vCPU-minutes."]}}